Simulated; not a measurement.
{"formula": "Na2PbO2", "space_group": "Pbcn", "property": "spin–orbit splittings at the band edges", "method": {"name": "r²SCAN with spin–orbit coupling", "program": "dft", "known_error": "In our tests on 11 semiconductors with no atom heavier than tellurium, r²SCAN's split-off energies were typically 5% under the measured ones (in Carrier and Wei, arXiv:cond-mat/0403409), while its gaps are usually too narrow, and its spin splittings have had only one test against measurement (Sakano et al., arXiv:1205.3005)."}, "notes": ["The bands, and so the gap, were made self-consistent with spin–orbit coupling, with no atom moved.", "The crystal has an inversion, which with time reversal keeps every level twofold, so no band's spins are split.", "Coordinates of k are in the reciprocal axes of the conventional cell.", "The remaining notes are on the crystal's structure and ground state.", "The gap in r²SCAN is typically 20 to 30% too narrow, by our tests."], "caution": "The crystal's structure or ground state is in some doubt; see the notes after the results.", "values": {"r²SCAN_gap_without_the_coupling_eV": 2.83, "r²SCAN_gap_with_the_coupling_eV": 2.82, "valence_top_at": "near k = (0, 0.17, 0)", "conduction_bottom_at": "near k = (0, 0, 0.48)", "valence_spin_splitting_meV": 0, "valence_spin_splitting_coefficient_α_eV_Å": 0, "conduction_spin_splitting_meV": 0, "conduction_spin_splitting_coefficient_α_eV_Å": 0}, "structure": {"cell": {"a": 16.845, "b": 6.886, "c": 5.947}, "sites": [["Na", "4c", 0, 0.1217, 0.25], ["Na", "4c", 0, 0.6275, 0.25], ["Na", "8d", 0.1351, 0.3724, 0.083], ["Pb", "8d", 0.1622, 0.1359, 0.5673], ["O", "8d", 0.0857, 0.3535, 0.4358], ["O", "8d", 0.0965, 0.1021, 0.8898]], "relaxed_in": "r²SCAN", "starting_structure": "a calculated one from the Materials Project"}, "ground_state": {"method": "r²SCAN", "program": "dft", "energy_above_hull_meV_per_atom": 0, "magnetic_order": "none"}, "notes_on_the_results": {"notes": ["Without the coupling, neither edge is a threefold level that lies clear of the other bands, so no split-off energy is given.", "The remaining notes are on the crystal's structure and ground state.", "Learned potentials relaxed some other structures of this formula and put them higher, and DFT didn't calculate them, so one may still be lower."]}, "run_times": {"this_property": ["r²SCAN+SOC single point with band energies (40 atoms, 18 k-points, with a search for the band edges over many further k-points): 34 s on 16 vCPUs (AMD EPYC)."]}}